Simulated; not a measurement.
{"formula": "YCo2SiC", "space_group": "Cmcm", "property": "Bader charges", "method": {"name": "r²SCAN, with Bader's analysis of the density", "program": "our DFT code", "known_error": "In our tests on over 100 crystals, our DFT code's and VASP's mean charges of an element differed by 0.01 e in the median, and by about 0.3 e at most, in perchlorates, where our DFT code's match a calculation with all the electrons."}, "notes": ["A Bader charge is not an oxidation state: in a salt it's usually smaller, and in an alloy it also counts how the atoms share the space.", "Our own script averages the atoms' charges, and gives any maximum of the density on a bond between two like atoms of a non-metal or metalloid to those atoms.", "Electrons between the atoms, as in an electride, count as an atom's unless the density has a maximum there."], "values": {"mean_charges_e": {"Y": 1.81, "Co": -0.22, "Si": -0.11, "C": -1.26}, "mean_basin_volumes_Å3": {"Y": 13.1, "Co": 12.4, "Si": 14.3, "C": 12.0}}, "structure": {"cell": {"a": 3.712, "b": 10.397, "c": 6.664}, "sites": [["Y", "4c", 0, 0.4479, 0.25], ["Co", "8f", 0, 0.1635, 0.0564], ["Si", "4c", 0, 0.7274, 0.25], ["C", "4a", 0, 0, 0]], "relaxed_in": "r²SCAN", "starting_structure": "a calculated one from the Alexandria database"}, "ground_state": {"method": "r²SCAN", "program": "our DFT code", "energy_above_hull_meV_per_atom": 0, "magnetic_order": "none"}, "run_times": {"this_property": ["Our DFT code, r²SCAN single point with Bader charges (10 atoms, 750 k-points): 52 s on 4 vCPUs (AMD EPYC)."]}}